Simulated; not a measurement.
{"formula": "SrPdScSe3", "space_group": "Cmcm", "property": "relaxed structure and formation energy", "method": {"name": "r²SCAN", "program": "dft", "known_error": "On compounds other than oxides and halides in our tests, it missed measured formation enthalpies by 0.06 eV per atom and volumes by 1.6% on average. Its competing phases and elements may have used any of our builds. Put on one zero, their energies agreed within 0.13 meV per atom in nine of ten, but about one magnetic run in fifty ended in another state."}, "notes": ["A learned potential took the relaxation's first steps, and DFT finished it. No distortion of lower symmetry was looked for, except any that an order of spins or orbitals brings, so the crystal may be unstable against one.", "The hull is built from a list of measured and predicted phases of these elements, in the same method. Most of those were relaxed by a learned potential and then loosely by DFT, which in a few left the potential's cell as it was.", "In our tests the cohesive energies of 22 transition metals missed by 0.4 eV per atom on average, and a compound carries its elements' errors in proportion.", "The states at the Fermi level are averaged over about 0.1 eV.", "A label such as Se1 counts that element's sites, in the structure's order.", "Our list of phases has no other structure of this formula, so none was compared."], "structure": {"cell": {"a": 3.94, "b": 13.885, "c": 10.134}, "sites": [["Sr", "4c", 0, 0.2408, 0.25], ["Pd", "4c", 0, 0.5255, 0.25], ["Sc", "4a", 0, 0, 0], ["Se", "4c", 0, 0.9166, 0.25], ["Se", "8f", 0, 0.364, 0.5506]], "relaxed_in": "r²SCAN", "before_relaxation": {"source": "a calculated one from the Open Quantum Materials Database", "space_group": "Cmcm", "cell": {"a": 3.936, "b": 13.979, "c": 10.124}, "sites": [["Sr", "4c", 0, 0.2398, 0.25], ["Pd", "4c", 0, 0.5272, 0.25], ["Sc", "4a", 0, 0, 0], ["Se", "4c", 0, 0.9164, 0.25], ["Se", "8f", 0, 0.3632, 0.5486]]}}, "values": {"formation_energy_eV_per_atom": -1.58, "energy_above_hull_meV_per_atom": 114, "cohesive_energy_eV_per_atom": 4.5, "band_gap_eV": 0.0, "states_at_fermi_level_per_eV_per_atom": 0.53, "unenhanced_sommerfeld_coefficient_mJ_per_K2_per_mol_of_atoms": 1.26, "density_g_per_cm3": 5.7, "volume_Å3_per_atom": 23.1, "magnetic_order": "none", "dimensions_of_bonding": 3, "is_polar": false, "nearest_neighbours_Å": {"Pd–Se": 2.48, "Sc–Se": 2.78, "Sr–Se": 3.14}, "neighbours": {"Sr": "8 Se (2 at 3.14, 4 at 3.17 and 2 at 3.49 Å)", "Pd": "4 Se (2 at 2.48 and 2 at 2.54 Å) and 4 Sc at 3.23 Å [PdSe₄ tetrahedron, angles 105 to 112°]", "Sc": "6 Se (4 at 2.78 and 2 at 2.79 Å) and 4 Pd at 3.23 Å [ScSe₆ octahedron, angles 83 to 97°]", "Se1": "2 Pd at 2.48 Å (105° apart), 2 Sc at 2.79 Å and 2 Sr at 3.14 Å", "Se2": "1 Pd at 2.54 Å, 2 Sc at 2.78 Å and 3 Sr (2 at 3.17 and 1 at 3.49 Å)"}, "shortest_distances_of_other_pairs_Å": {"Sr–Pd": 3.58, "Sr–Sr": 3.94, "Pd–Pd": 3.94, "Sc–Sc": 3.94}, "lowest_mixture_of_other_formulas": [{"formula": "SrSc2Se4", "space_group": "Pnma", "share_of_atoms": 0.583, "formation_energy_eV_per_atom": -2.106, "structure_is_by_analogy": true}, {"formula": "Pd7Se4", "space_group": "P2_12_12", "share_of_atoms": 0.204, "formation_energy_eV_per_atom": -0.302, "structure_is_from": "the Materials Project"}, {"formula": "SrSe", "space_group": "Fm-3m", "share_of_atoms": 0.167, "formation_energy_eV_per_atom": -2.376, "structure_is_from": "the Materials Project"}, {"formula": "Pd4Se", "space_group": "P-42_1c", "share_of_atoms": 0.046, "formation_energy_eV_per_atom": -0.174, "structure_is_from": "the Materials Project"}], "energy_above_that_mixture_meV_per_atom": 114}, "notes_on_the_results": {"notes": ["Through its 8 Se, Sr shares faces with 2 Sr, edges with 4 Sr, 3 Pd and 6 Sc, and corners with 4 Pd and 4 Sc. Through its 4 Se, Pd shares edges with 3 Sr and 4 Sc, and corners with 4 Sr and 2 Pd (Pd–Se–Pd 105°). Through its 6 Se, Sc shares edges with 6 Sr, 4 Pd and 2 Sc, and corners with 4 Sr and 2 Sc (Sc–Se–Sc 131°).", "The formation energy is relative to fcc Sr (ferromagnetic in r²SCAN, unlike the real metal; the moments lower that metal by about 8 meV per Sr atom), fcc Pd (ferromagnetic in r²SCAN, unlike the real metal; the moments lower that metal by about 10 meV per Pd atom), hcp Sc (ferromagnetic in r²SCAN, unlike the real metal; the moments lower that metal by about 40 meV per Sc atom) and trigonal Se.", "No lower state came from starting with parallel or opposed spins."]}, "run_times": {"relaxation_and_ground_state": ["The learned potential PET-MAD, first guess at the structure, which DFT may not use (12 atoms): 7 s on 4 vCPUs (AMD EPYC).", "r²SCAN single point, 7 runs (12 atoms): from 24 s (120 k-points, light settings) to 77 s (120 k-points, spin-polarised, light settings) on 4 vCPUs (Intel Xeon), summing to 4.8 min.", "r²SCAN single point, 5 runs: from 7 s (12 atoms, 320 k-points) to 56 s (24 atoms, 72 k-points, spin-polarised, light settings) on 16 vCPUs, summing to 2.5 min.", "r²SCAN relaxation (12 atoms, 144 k-points, 6 steps): 18 s on 16 vCPUs (Intel Xeon).", "r²SCAN single point with band energies (12 atoms, 160 k-points, bands at 160 k-points): 10 s on 16 vCPUs (AMD EPYC).", "Together these used 68 vCPU-minutes."]}}